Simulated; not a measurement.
{"formula": "TiMnCo2Ir2Ga2", "space_group": "P-4m2", "property": "magnetic ground state among collinear orders", "method": {"name": "r²SCAN", "program": "dft", "known_error": "On metals of V to Ni other than oxides and halides in our tests, it told rightly whether a magnet has a net moment or is an antiferromagnet in 82 of 96, made strong magnets' net moments 14% too large on average, and gave moments to 13 of 22 that have no magnetic order. Its competing phases and elements may have used any of our builds. Put on one zero, their energies agreed within 0.13 meV per atom in nine of ten, but about one magnetic run in fifty ended in another state."}, "notes": ["The moments are spins alone, and a site's is that within a sphere whose radius is about 0.4 of its atom's shortest bond.", "A label such as Ga2 counts that element's sites, in the structure's order.", "The values with spin–orbit coupling rest on a further run, with no atom moved and the spins started along c. All the others leave it out.", "The polarisation is averaged over about 0.1 eV.", "Moments that are too large can reverse the polarisation's sign, as they do in iron.", "In our tests r²SCAN made most magnetic metals' net moments too large, a few by over half. A weak moment can be several times too large, and even a large one may not be real."], "caution": "Some of these results are doubtful; see the notes after them.", "values": {"magnetic_order": "ferromagnetic", "kind_of_order_is_decided_in_this_method": true, "net_moment_μB_per_formula_unit": 5.18, "magnetisation_T": 0.57, "site_moments_μB": {"Ti": -0.32, "Mn": 3.38, "Co": 1.28, "Ir": 0.06, "Ga2": -0.07}, "spin_polarisation_at_fermi_level_percent": 46, "with_spin_orbit": {"sizes_of_spin_moments_μB": {"Ti": 0.31, "Mn": 3.38, "Co": 1.27}, "net_spin_moment_μB_per_formula_unit": 5.16}, "without_it_on_the_same_k_points": {"sizes_of_spin_moments_μB": {"Ti": 0.32, "Mn": 3.38, "Co": 1.27}, "net_spin_moment_μB_per_formula_unit": 5.14}, "list_of_orders": [{"order": "parallel spins", "energy_meV_per_magnetic_atom": 0}, {"order": "spins opposed in none of the Co–Mn pairs at 2.56 Å, all of the Co–Co pairs at 4.26 Å and all of the Co–Mn pairs at 5.02 Å", "energy_meV_per_magnetic_atom": 45}, {"order": "spins opposed in 1/4 of the Co–Mn pairs at 2.56 Å, half of the Co–Co pairs at 4.26 Å and 1/4 of the Co–Mn pairs at 5.02 Å", "energy_meV_per_magnetic_atom": 84}, {"order": "spins opposed in all of the Co–Mn pairs at 2.56 Å, all of the Co–Co pairs at 4.26 Å and none of the Co–Mn pairs at 5.02 Å", "energy_meV_per_magnetic_atom": 276}, {"order": "Co opposed to Mn (spins opposed in all of the Co–Mn pairs at 2.56 Å, none of the Co–Co pairs at 4.26 Å and all of the Co–Mn pairs at 5.02 Å)", "energy_meV_per_magnetic_atom": 302}]}, "structure": {"cell": {"a": 4.169, "c": 6.062}, "sites": [["Ti", "1a", 0, 0, 0], ["Mn", "1c", 0.5, 0.5, 0.5], ["Co", "2g", 0, 0.5, 0.2542], ["Ir", "2g", 0, 0.5, 0.7493], ["Ga", "1b", 0.5, 0.5, 0], ["Ga", "1d", 0, 0, 0.5]], "relaxed_in": "r²SCAN", "starting_structure": "a calculated one from the Open Quantum Materials Database"}, "ground_state": {"method": "r²SCAN", "program": "dft", "energy_above_hull_meV_per_atom": 0}, "notes_on_the_results": {"notes": ["By their coarse meshes of k-points, the list's energies can be several meV off.", "The opposed moments on Ti are too small to count in the order's name, and over 0.5 μB they would make it ferrimagnetic.", "This is the lowest state found from ten collinear starts. The list's distances and energies, per Mn or Co atom, are from rougher runs with fewer k-points, on the structure relaxed from parallel spins. With the two compared states relaxed and with the full k-points, the best other state lies 40 meV per Mn or Co atom higher. The list leaves out further states, from +110 up."]}}